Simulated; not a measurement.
{"formula": "HfTi2Pd4Sb4", "space_group": "I-42m", "property": "spin–orbit splittings at the band edges", "method": {"name": "r²SCAN with spin–orbit coupling", "program": "dft", "known_error": "In our tests on 11 semiconductors with no atom heavier than tellurium, r²SCAN's split-off energies were typically 5% under the measured ones (in Carrier and Wei, arXiv:cond-mat/0403409), while its gaps are usually too narrow, and its spin splittings have had only one test against measurement (Sakano et al., arXiv:1205.3005)."}, "notes": ["The bands, and so the gap, were made self-consistent with spin–orbit coupling, with no atom moved.", "Coordinates of k are in the reciprocal axes of the conventional cell."], "caution": "The crystal's structure or ground state is in some doubt; see the notes after the results.", "structure": {"cell": {"a": 6.233, "c": 12.271}, "sites": [["Hf", "2a", 0, 0, 0], ["Ti", "4d", 0, 0.5, 0.25], ["Pd", "8i", 0.2405, 0.2405, 0.1317], ["Sb", "4c", 0, 0.5, 0], ["Sb", "4e", 0, 0, 0.2608]], "relaxed_in": "r²SCAN", "starting_structure": "a calculated one from the Open Quantum Materials Database"}, "values": {"r²SCAN_gap_without_the_coupling_eV": 0.77, "r²SCAN_gap_with_the_coupling_eV": 0.72, "valence_top_at": "Γ", "conduction_bottom_at": "near k = (0.03, 0.02, 1)", "valence_split_off_energy_eV": 0.11, "valence_spin_splitting_meV": 0, "valence_spin_splitting_coefficient_α_eV_Å": 0.08, "conduction_spin_splitting_meV": 4, "conduction_spin_splitting_coefficient_α_eV_Å": 0.07}, "ground_state": {"method": "r²SCAN", "program": "dft", "energy_above_hull_meV_per_atom": 5, "magnetic_order": "none"}, "notes_on_the_results": {"notes": ["Without the coupling, the valence edge at Γ has three levels within 86 meV. With it, the second pair of levels there lies 28 meV lower than the first, and the third 149 meV lower. That fits one threefold level which the crystal field has split, with a split-off energy of 108 meV, though the levels' orbitals weren't examined.", "Without the coupling, the conduction edge isn't a threefold level that lies clear of the other bands, so it gets no split-off energy.", "Spins at the valence edge: the band's two branches lie within 1 meV of each other. Near Γ they part by 2αk, with a linear coefficient α of 0.08 eV Å across [0 0 1] and next to nothing along it. The two branches carry next to no spin.", "Spins at the conduction edge: the band's two branches lie 4.2 meV apart. The edge lies 0.031 Å⁻¹ from the zone-boundary point k = (0, 0, 1), where time reversal makes them meet, and 1.1 meV lower than the band there. Near that point they part by 2αk, with a linear coefficient α of 0.07 eV Å across [0 0 1] and next to nothing along it. The two branches carry next to no spin.", "The remaining notes are on the crystal's structure and ground state.", "Without spin–orbit coupling, a narrow gap in r²SCAN of a compound of Sb, Te, Hg or Tl can be too wide as well as too narrow."]}, "run_times": {"this_property": ["r²SCAN+SOC single point with band energies (11 atoms, 75 k-points, with a search for the band edges over many further k-points): 59 s on 16 vCPUs (AMD EPYC)."]}}